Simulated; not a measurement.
{"formula": "Rb3Tl3PbO8", "space_group": "R-3m", "property": "refractive index and optical absorption", "method": {"name": "r²SCAN by independent particles, moved to HSE06's gap, without excitons, local fields, phonons or spin–orbit coupling", "program": "dft", "known_error": "In our tests on 54 crystals with direct gaps over 1.2 eV, it missed the refractive index measured below the gap by 3% on average, while Abbe numbers were about a quarter too high, and absorption near the edge was often only half the measured."}, "notes": ["If p, d or f levels of Tl and Pb form a band edge, spin–orbit coupling mixes them, which can brighten a weak or forbidden transition, though not one that parity forbids, and can shrink the spread between polarisations.", "The onsets share the error of HSE06's gap. In our tests on 150 semiconductors to which it gave 1 to 4 eV, HSE06 missed the measured gap by 0.3 eV on average, and was up to about 1 eV too narrow in ionic ones.", "The remaining notes are on the crystal's structure and ground state.", "The gap in r²SCAN is typically 20 to 30% too narrow, by our tests."], "values": {"refractive_index_at_long_wavelengths": 2.05, "electronic_permittivity": 4.22, "refractive_index_at_589_nm": 2.17, "refractive_index_at_589_nm_by_polarisation": {"across c": 2.22, "along c": 2.06}, "birefringence_at_long_wavelengths": 0.138, "birefringence_at_589_nm": 0.157, "abbe_number": null, "onset_of_direct_absorption_at_1_per_μm_eV": 2.77, "onset_above_band_gap_eV": 0.64, "onset_of_direct_absorption_at_10_per_μm_eV": 3.36, "direct_absorption_at_589_nm_per_μm": 0, "efficiency_of_an_ideal_solar_cell_0.5_μm_thick_by_direct_absorption_percent": 8.5}, "structure": {"cell": {"a": 6.847, "c": 19.681}, "sites": [["Rb", "9d", 0.5, 0, 0.5], ["Tl", "9e", 0.5, 0, 0], ["Pb", "3a", 0, 0, 0], ["O", "6c", 0, 0, 0.2743], ["O", "18h", 0.1593, 0.8407, 0.0587]], "relaxed_in": "r²SCAN", "starting_structure": "a guess, made by putting other elements into another crystal's structure, and relaxing or resizing it with learned potentials"}, "ground_state": {"method": "r²SCAN", "program": "dft", "energy_above_hull_meV_per_atom": 1, "magnetic_order": "none"}, "notes_on_the_results": {"notes": ["Every transition is moved up by 0.80 eV, which makes the least direct gap 2.24 eV, as in HSE06. The band gap in HSE06 is 2.13 eV, and without phonons nothing is absorbed between the two.", "The transition across r²SCAN's least direct gap, at Γ, is forbidden or nearly so: its Kane energy 2|p|²/m is under 0.01 eV. The first transition at that point whose mean Kane energy is 1 eV or more lies 0.56 eV higher.", "Direct absorption that is under 1 per μm, but can still matter in a thick piece, begins at the least direct gap of 2.24 eV.", "Some polarisation reaches 1 per μm at 2.67 eV, and at 2.80 eV all of them do, a spread of 0.13 eV. By axis, it is first reached at 2.67 eV across c and 2.80 eV along c.", "Up to 9 eV, the mean ε₂, smoothed by 0.1 eV, has peaks of 2.9 at 4.1 eV and 4.5 at 8.1 eV.", "The mean index rises by 0.1171 from 656 to 486 nm, for an Abbe number of 10.0, which doesn't count, since the crystal absorbs at or near those wavelengths.", "Sunlight (AM1.5G) offers 11.8 mA/cm² above the band gap of 2.13 eV, of which a film 500 nm thick on a mirror, with no reflection at its front, absorbs 5.1 by direct transitions. With only the radiative loss of a perfect absorber with that gap, a film's efficiency would be 8.5%."]}, "run_times": {"this_property": ["HSE06 single point (15 atoms, 4×4×4 k-mesh): 11 s on 16 vCPUs (AMD EPYC).", "r²SCAN single point with independent-particle optics (15 atoms, 4×4×4 k-mesh, 118 bands, k·p interpolation between the k-points): 64 s on 4 vCPUs (Intel Xeon).", "r²SCAN single point with independent-particle optics (15 atoms, 4×4×4 k-mesh, 1 k-point for the optics, 21 empty bands): 19 s on 4 vCPUs (Intel Xeon).", "Together these used 8.5 vCPU-minutes."]}}